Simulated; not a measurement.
{"formula": "BaY2O4", "space_group": "Cmcm", "property": "Seebeck coefficient against doping and temperature", "of": {"carriers": "electrons"}, "method": {"name": "Boltzmann equation at a constant relaxation time, on HSE06's bands with spin–orbit coupling, as our own script fitted them to its levels and r²SCAN's", "program": "The DFT code and BoltzTraP2 26.3.1", "known_error": "In our only tests with gaps over 1 eV in r²SCAN, on three oxides and TiCoSb, whose gaps reach 2.2 eV, it fell short of all 14 measured coefficients, typically by a third. Our checks add no k-points between the lines that a note describes, so a value can occasionally be off by several times what they show, above all where many bands cross near an edge, as in a supercell."}, "notes": ["Each mass is that of one parabolic band with as many electrons and the same conductivity or Seebeck coefficient.", "The values without an axis are for grains of all orientations side by side.", "While one sign of carrier conducts, the coefficient depends on how the relaxation time changes with energy, and not on its length. The second set of values has scattering in proportion to the density of states, which in doped crystals missed measurements by more, nearly always falling short, and sometimes had the wrong sign.", "The highest power factor is sought among the dopings of 10¹⁷ to 10²¹ per cm³ that give the coefficient the carriers' own sign, and leave the Fermi level within 0.5 eV of the gap.", "Doping only moves the Fermi level in the static crystal's bands, which is crude at 10²¹ per cm³. Phonon drag and polarons are left out, and whether the crystal can be so doped or so heated isn't calculated.", "The remaining notes are on the crystal's structure and ground state.", "The gap in r²SCAN is typically 20 to 30% too narrow, by our tests."], "caution": "Some of these results are doubtful; see the notes after them.", "structure": {"cell": {"a": 3.429, "b": 11.31, "c": 11.411}, "sites": [["Ba", "4c", 0, 0.1124, 0.25], ["Y", "8f", 0, 0.3656, 0.0708], ["O", "4a", 0, 0, 0], ["O", "4c", 0, 0.44, 0.25], ["O", "8f", 0, 0.261, 0.6022]], "relaxed_in": "r²SCAN", "starting_structure": "a calculated one from the Alexandria database"}, "values": {"net_doping_per_cm3": [1e+18, 1e+19, 1e+20, 1e+21], "seebeck_coefficient_microvolt_per_K": {"300 K": [-436, -243, -86, null], "600 K": [-527, -330, -149, null], "900 K": [-580, -383, -194, null]}, "seebeck_coefficient_with_scattering_by_density_of_states_microvolt_per_K": {"300 K": [-392, -202, -59, null], "600 K": [-480, -285, -111, null], "900 K": [-532, -335, -151, null]}, "seebeck_coefficient_by_axis_microvolt_per_K": {"a": {"300 K": [-436, -243, -86, null], "600 K": [-527, -331, -150, null], "900 K": [-581, -384, -195, null]}, "b": {"300 K": [-436, -243, -85, null], "600 K": [-526, -330, -148, null], "900 K": [-579, -382, -194, null]}, "c": {"300 K": [-436, -243, -86, null], "600 K": [-527, -330, -150, null], "900 K": [-578, -381, -192, null]}}, "conductivity_over_relaxation_time_1e18_per_ohm_m_s": {"300 K": [0.047, 0.47, 4.6, null], "600 K": [0.047, 0.47, 4.6, null], "900 K": [0.046, 0.46, 4.5, null]}, "conductivity_over_relaxation_time_by_axis_1e18_per_ohm_m_s": {"a": {"300 K": [0.073, 0.73, 7.1, null], "600 K": [0.072, 0.72, 7.1, null], "900 K": [0.07, 0.7, 7.0, null]}, "b": {"300 K": [0.044, 0.44, 4.3, null], "600 K": [0.043, 0.43, 4.2, null], "900 K": [0.042, 0.42, 4.1, null]}, "c": {"300 K": [0.026, 0.26, 2.5, null], "600 K": [0.025, 0.25, 2.5, null], "900 K": [0.025, 0.25, 2.4, null]}}, "fermi_level_above_the_conduction_band_bottom_eV": {"300 K": [-0.06, 0.0, 0.12, null], "600 K": [-0.19, -0.06, 0.1, null], "900 K": [-0.33, -0.15, 0.07, null]}, "conductivity_mass_in_electron_masses": {"300 K": [0.59, 0.6, 0.61, null], "600 K": [0.6, 0.61, 0.61, null], "900 K": [0.62, 0.62, 0.62, null]}, "seebeck_mass_in_electron_masses": {"300 K": [0.64, 0.64, 0.65, null], "600 K": [0.65, 0.65, 0.65, null], "900 K": [0.65, 0.65, 0.66, null]}, "highest_power_factor_over_relaxation_time_1e10_W_per_m_K2_s": {"300 K": 3.7, "600 K": 10, "900 K": 19}, "doping_at_that_power_factor_per_cm3": {"300 K": 4e+19, "600 K": 1e+20, "900 K": 2e+20}, "seebeck_coefficient_at_that_power_factor_microvolt_per_K": {"300 K": -132, "600 K": -132, "900 K": -137}, "gap_of_these_bands_eV": 4.4}, "ground_state": {"method": "r²SCAN", "program": "dft", "energy_above_hull_meV_per_atom": 44, "magnetic_order": "none"}, "notes_on_the_results": {"notes": ["The bands are r²SCAN's, corrected by a fit to HSE06's own levels at 39 k-points. Near the edges the fit misses a point that is left out of it by about 3 meV, on average.", "The bands have a gap of 4.40 eV, against a gap of 3.42 eV in r²SCAN with spin–orbit coupling.", "Within 0.3 eV of their bottom, the conduction bands have minima at the zone-boundary point k = (0, 1, 0) (one valley). Here k is in the reciprocal axes of the conventional cell. Valleys with a barrier of under 15 meV between them count as one. Where two bands cross, the interpolation can make the crossing look like a valley.", "The sums count the calculated bands' states within 1.2 eV of the band edges, with BoltzTraP2's limit on the Fermi function's argument (fd._FD_XMAX) set to 60. For the second set, our script finds the mean squared velocity at each energy in bins of 0.005 meV, on up to eight randomly shifted k-meshes.", "BoltzTraP2 interpolated the bands from 846 k-points that symmetry leaves distinct, and misses further points near the edges by about 1 meV. The crystal's lattice planes lie up to 11.4 Å apart, so each k-point near a band edge was put on a line of 16 across the zone, at right angles to those planes. As a check, the sums were repeated with lines of half as many, and with a Fourier series that is smoother from one line to the next, each time with other random shifts. That changes the given tables of Seebeck coefficients and conductivities by 2% or less, with a coefficient's size taken as at least 86 μV/K and at most 500.", "A null Seebeck coefficient at one doping is where the Fermi level would lie over 0.5 eV beyond the gap, which wasn't calculated.", "The remaining notes are on the crystal's structure and ground state.", "The crystal lies 44 meV per atom above another structure of this formula, one from the Materials Project in space group Pnma."]}, "run_times": {"this_property": ["r²SCAN+SOC single point with band energies, 7 runs (14 atoms, 48 k-points): from 12 s (bands at 4 k-points) to 87 s (bands at 69 k-points) on 16 vCPUs, summing to 3.2 min.", "Gaussian-process model of a hybrid's correction to the bands, 3 runs: 1 to 3 s each on 4 vCPUs (AMD EPYC), summing to 6 s.", "HSE06+SOC single point with band energies, 2 runs (14 atoms, 20 k-points, light settings): 59 s (bands at 12 k-points) and 75 s (bands at 18 k-points) on 16 vCPUs (AMD EPYC).", "r²SCAN+SOC single point with band energies, 5 runs (14 atoms, 48 k-points): from 35 s (bands at 132 k-points) to 1.7 min (bands at 131 k-points) on 16 vCPUs (Intel Xeon), summing to 6.2 min.", "BoltzTraP2, band interpolation and Boltzmann transport, 3 runs (14 atoms, 14 bands): from 25 s (460 irreducible k-points) to 31 s (846 irreducible k-points) on 4 vCPUs (AMD EPYC), summing to 83 s.", "BoltzTraP2, band interpolation and search for valleys (14 atoms, 14 bands, 195 irreducible k-points): 3 s on 4 vCPUs (AMD EPYC).", "Together these used 3.2 vCPU-hours."]}}